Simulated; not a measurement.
{"formula": "Sc2Rh4Pd2B", "space_group": "I4/mmm", "property": "relaxed structure and formation energy", "method": {"name": "r²SCAN", "program": "dft", "known_error": "On alloys and other crystals with few anions or none in our tests, it missed measured formation enthalpies by 0.05 eV per atom and volumes by 1.5% on average. Its competing phases and elements may have used any of our builds. Put on one zero, their energies agreed within 0.13 meV per atom in nine of ten, but about one magnetic run in fifty ended in another state."}, "notes": ["A learned potential took the relaxation's first steps, and DFT finished it. No distortion of lower symmetry was looked for, except any that an order of spins or orbitals brings, so the crystal may be unstable against one.", "The hull is built from a list of measured and predicted phases of these elements, in the same method. Most of those were relaxed by a learned potential and then loosely by DFT, which in a few left the potential's cell as it was.", "In our tests the cohesive energies of 22 transition metals missed by 0.4 eV per atom on average, and a compound carries its elements' errors in proportion.", "The states at the Fermi level are averaged over about 0.1 eV.", "Our list of phases has no other structure of this formula, so none was compared."], "caution": "Some of these results are doubtful; see the notes after them.", "values": {"formation_energy_eV_per_atom": -0.8, "energy_above_hull_meV_per_atom": 23, "cohesive_energy_eV_per_atom": 5.71, "band_gap_eV": 0.0, "states_at_fermi_level_per_eV_per_atom": 0.72, "unenhanced_sommerfeld_coefficient_mJ_per_K2_per_mol_of_atoms": 1.69, "density_g_per_cm3": 9.34, "volume_Å3_per_atom": 14.33, "magnetic_order": "ferromagnetic", "kind_of_order_is_decided_in_this_method": false, "net_moment_μB_per_formula_unit": 1.16, "dimensions_of_bonding": 3, "is_polar": false, "nearest_neighbours_Å": {"Rh–B": 2.06, "Pd–B": 2.09, "Sc–Rh": 2.83}, "neighbours": {"Sc": "8 Rh at 2.83 Å and 4 Pd at 2.84 Å [cuboctahedron]", "Rh": "1 B at 2.06 Å, 4 Pd (2 at 2.74 and 2 at 2.93 Å), 4 Rh (2 at 2.77 and 2 at 2.91 Å) and 4 Sc at 2.83 Å", "Pd": "1 B at 2.09 Å, 8 Rh (4 at 2.74 and 4 at 2.93 Å) and 4 Sc at 2.84 Å", "B": "4 Rh at 2.06 Å and 2 Pd at 2.09 Å [BRh₄Pd₂ octahedron]"}, "shortest_distances_of_other_pairs_Å": {"Pd–Pd": 3.83}, "lowest_mixture_of_other_formulas": [{"formula": "ScRh3B", "space_group": "Pm-3m", "share_of_atoms": 0.37, "formation_energy_eV_per_atom": -0.801, "structure_is_from": "the Materials Project"}, {"formula": "Sc2Rh6B", "space_group": "Fm-3m", "share_of_atoms": 0.333, "formation_energy_eV_per_atom": -0.808, "structure_is_from": "OQMD"}, {"formula": "ScPd3", "space_group": "Pm-3m", "share_of_atoms": 0.296, "formation_energy_eV_per_atom": -0.867, "structure_is_from": "the Materials Project"}], "energy_above_that_mixture_meV_per_atom": 23}, "structure": {"cell": {"a": 5.677, "c": 8.003}, "sites": [["Sc", "4d", 0, 0.5, 0.25], ["Rh", "8h", 0.2561, 0.2561, 0], ["Pd", "4e", 0, 0, 0.2606], ["B", "2a", 0, 0, 0]], "relaxed_in": "r²SCAN", "before_relaxation": {"source": "a calculated one from the Alexandria database", "space_group": "I4/mmm", "cell": {"a": 5.715, "c": 8.096}, "sites": [["Sc", "4d", 0, 0.5, 0.25], ["Rh", "8h", 0.2565, 0.2565, 0], ["Pd", "4e", 0, 0, 0.2597], ["B", "2a", 0, 0, 0]]}}, "notes_on_the_results": {"notes": ["The formation energy is relative to hcp Sc (ferromagnetic in r²SCAN, unlike the real metal; the moments lower that metal by about 40 meV per Sc atom), fcc Rh, fcc Pd (ferromagnetic in r²SCAN, unlike the real metal; the moments lower that metal by about 10 meV per Pd atom) and α-rhombohedral B.", "The magnetic order is undecided, since the lowest states are too close to rank with confidence. DFT often gives a metal weak moments that the real one lacks, so this one's may not be real."]}, "run_times": {"relaxation_and_ground_state": ["The learned potential PET-MAD, first guess at the structure, which DFT may not use (9 atoms): 13 s on 4 vCPUs (AMD EPYC).", "r²SCAN single point, 16 runs: from 6 s (9 atoms, 6×6×6 k-mesh, light settings) to 85 s (9 atoms, 6×6×6 k-mesh, spin-polarised, light settings) on 4 vCPUs (AMD EPYC), summing to 8.7 min.", "r²SCAN single point, 6 runs (18 atoms, 108 k-points, spin-polarised, light settings): 13 to 43 s each on 16 vCPUs (AMD EPYC), summing to 2.7 min.", "r²SCAN relaxation (9 atoms, 7×7×7 k-mesh, spin-polarised, 4 steps): 12 s on 16 vCPUs (AMD EPYC).", "r²SCAN single point with band energies (9 atoms, 9×9×9 k-mesh, bands at 150 k-points, spin-polarised): 15 s on 16 vCPUs (AMD EPYC).", "Together these used 86 vCPU-minutes."]}}